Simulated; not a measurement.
{"formula": "Zn4P6ON12", "space_group": "I-43m", "property": "point defect", "of": {"defect": "C on N's site"}, "method": {"name": "HSE06 supercell at one k-point, with the atoms held where r²SCAN left them after a search in PBEsol, and corrected for its size", "program": "VASP 6.6.1, with our DFT code for the band gap and the permittivities, and pydefect 0.10.1 for the correction", "known_error": "Only two deep acceptors' levels were checked, which were 0.06 and 0.13 eV deeper than measured."}, "notes": ["Charges from +1 to −1 were calculated, in a supercell of 92 atoms whose images lie 11.3 Å apart. There, at one mean-value k-point, away from Γ, VASP relaxed eight defect structures with PBEsol, and then, with r²SCAN, the best at each charge that the defect held. A relaxation stops, often at its first step in the second functional, once it is predicted to gain under 4 meV more in the first or 8 meV in the second, and that gain is counted. One that runs out of steps may have up to 50 meV left. The size correction (after Kumagai and Oba) uses a static permittivity of 8.6.", "Only the nearest neighbours are listed, so longer bonds may be left out.", "The remaining notes are on the crystal's structure and ground state.", "The gap in r²SCAN is typically 20 to 30% too narrow, by our tests."], "caution": "Some of these results are doubtful; see the notes after them.", "values": {"host_band_gap_eV": 4.64, "stable_charges": [1, 0, -1], "transition_levels": [{"charges": "+1/0", "above_valence_band_eV": 0.32, "below_conduction_band_eV": 4.31}, {"charges": "0/-1", "above_valence_band_eV": 2.36, "below_conduction_band_eV": 2.28}]}, "structure": {"cell": {"a": 8.023}, "sites": [["Zn", "8c", 0.1483, 0.1483, 0.1483], ["P", "12d", 0.25, 0.5, 0], ["O", "2a", 0, 0, 0], ["N", "24g", 0.1374, 0.1374, 0.4015]], "relaxed_in": "r²SCAN", "starting_structure": "a calculated one from the Materials Project"}, "ground_state": {"method": "r²SCAN", "program": "our DFT code", "energy_above_hull_meV_per_atom": 0, "magnetic_order": "none"}, "notes_on_the_results": {"notes": ["VASP then ran HSE06 on three of the defect's structures and on the perfect cell, with the atoms held. Those are the states that were stable in r²SCAN or might become so, and the hybrid hasn't tested any other charge. The valence-band top is the perfect cell's highest level, moved by r²SCAN's step from its k-point to the true top, and the gap of 4.6 eV is HSE06's by our DFT code.", "As the Fermi level rises through the gap, the defect's charge goes from +1 to 0, then −1. (+1/0) lies 0.32 eV above the valence-band top and 4.31 eV below the conduction-band bottom. (0/−1) lies 2.36 eV above the valence-band top and 2.28 eV below the conduction-band bottom.", "Counting from the valence-band top, the study from r²SCAN's energies, in the same gap, has (+1/0) at 0.56 eV; (0/−1) at 2.47 eV.", "At a charge of −1, it has 2 P at 1.65 Å and 1 Zn at 1.95 Å, where N had 2 P at 1.63 Å and 1 Zn at 2.03 Å. At a charge of 0, with one unpaired electron and 70% of the atoms' spin on one C, it has 2 P at 1.73 Å and 1 Zn at 1.99 Å, where N had 2 P at 1.63 Å and 1 Zn at 2.03 Å. At a charge of +1, it has 2 P at 1.75 Å and 1 Zn at 2.01 Å, where N had 2 P at 1.63 Å and 1 Zn at 2.03 Å.", "At a charge of +1, HSE06 leaves a force of 0.7 eV/Å, net of any in the perfect cell, on an atom, so that state might gain up to some tenths of an eV by relaxing.", "HSE06 often makes so wide a gap too narrow, by a few tenths of an eV or, in the widest, by over 2 eV, so levels may lie further from one edge or both than is given, and one just inside the true gap may be missed."]}, "run_times": {"this_property": ["Our DFT code, r²SCAN single point (23 atoms, 32 k-points): 6 s on 4 vCPUs (Intel Xeon 6975P-C).", "Our DFT code, HSE06 single point with band energies (23 atoms, 3×3×3 k-mesh, bands at 4 k-points): 37 s on 16 vCPUs (AMD EPYC).", "Our DFT code, r²SCAN single point with band energies (23 atoms, 5×5×5 k-mesh, bands at 4 k-points): 12 s on 4 vCPUs (Intel Xeon 6975P-C).", "Our DFT code, r²SCAN DFPT Γ-point phonons, permittivity and Born charges with their ground state (23 atoms, 32 k-points, further k-points of its own for the field's response): 49 s on 16 vCPUs (AMD EPYC).", "pydefect, finite-size charge corrections, 10 runs: 2 to 3 s each on 4 vCPUs, summing to 22 s.", "Its runs, timed or not, include those on the perfect crystal, and the semilocal search for the defect's structures."]}}